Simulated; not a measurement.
{"formula": "Rb4CuSb2Cl12", "space_group": "C2/m", "property": "magnetic ground state among collinear orders", "method": {"name": "r²SCAN+U+rVV10 (U = 3 eV on Cu)", "program": "dft", "known_error": "It can choose the wrong order, or give one to a crystal that really has none, and on three antiferromagnets of divalent Cu in our tests, r²SCAN with a U made the strongest coupling 1.3 to 1.9 times the measured one. Its competing phases and elements may have used any of our builds. Put on one zero, their energies agreed within 0.13 meV per atom in nine of ten, but about one magnetic run in fifty ended in another state."}, "notes": ["The values leave out spin–orbit coupling."], "caution": "Some of these results are doubtful; see the notes after them.", "values": {"magnetic_order": "none", "kind_of_order_is_decided_in_this_method": true, "net_moment_μB_per_formula_unit": 0.0}, "structure": {"cell": {"a": 12.652, "b": 7.127, "c": 12.654, "beta": 111.54}, "sites": [["Rb", "4i", 0.125, 0, 0.3747], ["Rb", "4i", 0.3737, 0, 0.1231], ["Cu", "2a", 0, 0, 0], ["Sb", "4i", 0.2499, 0, 0.744], ["Cl", "4i", 0.119, 0, 0.8661], ["Cl", "4i", 0.3766, 0, 0.6277], ["Cl", "8j", 0.1186, 0.2327, 0.1142], ["Cl", "8j", 0.1289, 0.2482, 0.6217]], "relaxed_in": "r²SCAN+U+rVV10 (U = 3 eV on Cu)", "starting_structure": "a guess, made by putting other elements into another crystal's structure, and relaxing or resizing it with learned potentials"}, "ground_state": {"method": "r²SCAN+U+rVV10", "program": "dft", "energy_above_hull_meV_per_atom": 0}, "notes_on_the_results": {"notes": ["No lower state came from starting with parallel spins.", "The ground state's Fermi level lies about 0.4 eV below a gap of about 2.2 eV, with 1 hole between them for every 19 atoms.", "The crystal comes out as a metal with its U, which suits insulators: a U favours moments, and an order of charges or orbitals that would open a gap can be missed."]}}